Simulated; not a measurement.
{"formula": "Pb3Yb4O12", "space_group": "P-1", "property": "magnetic ground state among collinear orders", "method": {"name": "r²SCAN", "program": "dft", "known_error": "On compounds of Ce, Yb and the actinides in our tests, it told rightly whether a magnet has a net moment or is an antiferromagnet in 29 of 41, and gave moments to 30 of 43 that have no magnetic order. Its competing phases and elements may have used any of our builds. Put on one zero, their energies agreed within 0.13 meV per atom in nine of ten, but about one magnetic run in fifty ended in another state."}, "notes": ["The moments are spins alone, and a site's is that within a sphere whose radius is about 0.4 of its atom's shortest bond.", "A label such as Yb1 counts that element's sites, in the structure's order.", "The values with spin–orbit coupling rest on a further run, with no atom moved and the spins started along c. All the others leave it out.", "r²SCAN binds trivalent Yb too weakly, by about 0.6 eV for each Yb atom beyond its usual error, and divalent YbCl₂ by 0.4, in our tests against measurement. It also puts Yb's filled 4f levels too high, which narrows the gap of a compound of divalent Yb or closes it.", "Beside the open 4f shell of trivalent Ce, Eu or Yb, the gap in r²SCAN usually opens at the 4f levels, and was 4 to 8 times too narrow in our tests on five oxides.", "With spin–orbit coupling a gap in r²SCAN is usually too narrow, so it needn't be nearer the real one than the gap without."], "caution": "Some of these results are doubtful; see the notes after them.", "values": {"magnetic_order": "antiferromagnetic", "kind_of_order_is_decided_in_this_method": false, "net_moment_μB_per_formula_unit": 0.0, "site_moments_μB": {"Yb1": [0.92, -0.92], "Yb2": [0.92, -0.92]}, "with_spin_orbit": {"sizes_of_spin_moments_μB": {"Yb": 0.85}}, "without_it_on_the_same_k_points": {"sizes_of_spin_moments_μB": {"Yb": 0.92}}, "list_of_orders": [{"order": "the ground state's order (spins opposed in none of the Yb1–Yb2 pairs at 3.57 Å, all of the Yb1–Yb1 pairs at 3.57 Å, none of the Yb1–Yb2 pairs at 3.58 Å, none at 3.64 Å, none of the Yb1–Yb1 pairs at 3.90 Å and all of the Yb1–Yb2 pairs at 4.11 Å)", "energy_meV_per_magnetic_atom": -1.0}, {"order": "spins opposed in none of the Yb1–Yb2 pairs at 3.57 Å, all of the Yb1–Yb1 pairs at 3.57 Å, none of the Yb1–Yb2 pairs at 3.58 Å, none at 3.64 Å, all of the Yb1–Yb1 pairs at 3.90 Å and all of the Yb1–Yb2 pairs at 4.11 Å", "energy_meV_per_magnetic_atom": -1.0}, {"order": "spins opposed in none of the Yb1–Yb2 pairs at 3.57 Å, all of the Yb1–Yb1 pairs at 3.57 Å, all of the Yb1–Yb2 pairs at 3.58 Å, none at 3.64 Å, none of the Yb1–Yb1 pairs at 3.90 Å and all of the Yb1–Yb2 pairs at 4.11 Å", "energy_meV_per_magnetic_atom": -0.8}, {"order": "spins opposed in all of the Yb1–Yb2 pairs at 3.57 Å, none of the Yb1–Yb1 pairs at 3.57 Å, none of the Yb1–Yb2 pairs at 3.58 Å, none at 3.64 Å, all of the Yb1–Yb1 pairs at 3.90 Å and all of the Yb1–Yb2 pairs at 4.11 Å", "energy_meV_per_magnetic_atom": -0.8}, {"order": "parallel spins", "energy_meV_per_magnetic_atom": 0}]}, "structure": {"cell": {"a": 6.36, "b": 6.418, "c": 6.599, "alpha": 100.44, "beta": 98.74, "gamma": 99.42}, "sites": [["Pb", "1a", 0, 0, 0], ["Pb", "2i", 0.1492, 0.6017, 0.3232], ["Yb", "2i", 0.3045, 0.1313, 0.6101], ["Yb", "2i", 0.3967, 0.6997, 0.8628], ["O", "2i", 0.0461, 0.675, 0.8953], ["O", "2i", 0.0761, 0.9239, 0.3163], ["O", "2i", 0.1785, 0.4242, 0.5805], ["O", "2i", 0.3193, 0.0645, 0.9369], ["O", "2i", 0.4238, 0.8169, 0.5731], ["O", "2i", 0.4238, 0.5871, 0.1736]], "relaxed_in": "r²SCAN", "starting_structure": "a guess, made by putting other elements into another crystal's structure, and relaxing or resizing it with learned potentials"}, "ground_state": {"method": "r²SCAN", "program": "dft", "energy_above_hull_meV_per_atom": 0}, "notes_on_the_results": {"notes": ["By their coarse meshes of k-points, the list's energies can be several meV off.", "The magnetic order is undecided, since the lowest states are too close to rank with confidence. One of them has a net moment of 2.0 μB per formula unit, and the values are for another. Spins are opposed in all of the Yb1–Yb1 pairs at 3.57 Å and in none of the Yb1–Yb2 pairs at 3.58 Å.", "This is the lowest state found from 35 collinear starts. The list's distances and energies, per Yb, are from rougher runs with fewer k-points, on the structure relaxed from parallel spins. With the full k-points, and relaxed only where that promised a gain, this state lies 1.0 meV per Yb below parallel spins. Relaxing this order promised next to no gain, so its structure is the one to which the parallel start relaxed. In the rougher runs, an opposed order at −0.8 meV per Yb has a gap in r²SCAN that is 0.21 eV wider than parallel spins'. The list leaves out further states, from −0.7 up.", "The ground state's band edges weren't searched for again with spin–orbit coupling, so its gap with that may be too wide."]}}